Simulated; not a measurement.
{"formula": "Cu2TiIn", "space_group": "P6_3/mmc", "property": "plasma frequency and Fermi velocity", "method": {"name": "r²SCAN", "program": "The DFT code and BoltzTraP2 26.3.1", "known_error": "In our tests on 28 metals, its plasma frequencies missed the measured ones by 13% in the median and were mostly too high, most of all in the magnets Fe and FeSn, at 1.7 and 2.6 times the measured."}, "notes": ["BoltzTraP2 interpolated the bands from 336 irreducible k-points. The sums over the Fermi surface are at 300 K, without spin–orbit coupling. The plasma frequency is Drude's, unscreened. All electrons are taken to have one mean free path λ, which isn't calculated. Correlations that make electrons heavier are left out."], "caution": "The crystal's structure or ground state is in some doubt; see the notes after the results.", "values": {"plasma_frequency_eV": 3.02, "rms_fermi_velocity_1e5_m_per_s": 3.65, "resistivity_times_mean_free_path_1e-16_ohm_m2": 20.4, "lowest_plasma_frequency_eV": 2.74, "highest_plasma_frequency_eV": 3.52, "resistivity_times_mean_free_path_along_best_axis_1e-16_ohm_m2": 14.4, "resistivity_times_mean_free_path_along_worst_axis_1e-16_ohm_m2": 25.6}, "structure": {"cell": {"a": 4.304, "c": 7.687}, "sites": [["Cu", "4f", "1/3", "2/3", 0.5948], ["Ti", "2c", "1/3", "2/3", 0.25], ["In", "2a", 0, 0, 0]], "relaxed_in": "r²SCAN", "starting_structure": "a calculated one from the Alexandria database"}, "ground_state": {"method": "r²SCAN", "program": "dft", "energy_above_hull_meV_per_atom": 48, "magnetic_order": "none"}, "notes_on_the_results": {"notes": ["The plasma frequency is 2.74 eV in the ab plane and 3.52 along c, with a root mean square of 3.02. On their own k-mesh, these sums have 0.41 states per eV and atom at the Fermi level.", "The resistivity times λ is 25.6 × 10⁻¹⁶ Ω m² in the ab plane and 14.4 along c, with a harmonic mean of 20.4.", "The remaining notes are on the crystal's structure and ground state.", "Another structure of this formula, a measured one (COD 1524872) in space group Fm-3m, lies 45 meV per atom below the crystal."]}, "run_times": {"this_property": ["r²SCAN single point with band energies, 2 runs (8 atoms, 405 k-points): 11 s (bands at 64 k-points) and 13 s (bands at 135 k-points) on 4 vCPUs.", "r²SCAN single point with band energies, 3 runs (8 atoms, 405 k-points): from 5 s (bands at 336 k-points) to 12 s (bands at 320 k-points) on 16 vCPUs (AMD EPYC), summing to 26 s.", "BoltzTraP2, band interpolation and Boltzmann transport, 3 runs (8 atoms, 7 bands): from 3 s (64 irreducible k-points) to 5 s (336 irreducible k-points) on 4 vCPUs (Intel Xeon), summing to 11 s.", "Together these used 9.3 vCPU-minutes."]}}